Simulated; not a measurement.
{"formula": "Cs2MnGaH6", "space_group": "P-3m1", "property": "effective masses", "method": {"name": "r²SCAN without spin–orbit coupling or phonons, as the bare bands' conductivity masses, averaged over each edge's carriers at 300 K", "program": "The DFT code and BoltzTraP2 26.3.1"}, "notes": ["A carrier's mass is the harmonic mean over directions.", "The distance to the next band is the least at one k-point, among the states within 0.1 eV of the edge.", "Spin–orbit coupling splits a degenerate valence top, and can make the holes' density-of-states mass lighter.", "The remaining notes are on the crystal's structure and ground state.", "The gap in r²SCAN is typically 20 to 30% too narrow, by our tests."], "caution": "Some of these results are doubtful; see the notes after them.", "values": {"electron_mass_mₑ": 1.5, "electron_masses_by_direction_mₑ": {"in the ab plane": 2.8, "along c": 0.77}, "electron_density_of_states_mass_mₑ": 4.2, "effective_density_of_conduction_states_at_300_K_per_cm3": 2.2e+20, "conduction_bottom_at": "M", "distance_to_the_next_conduction_band_eV": 0.0, "hole_mass_mₑ": 6.1, "hole_masses_by_direction_mₑ": {"in the ab plane": 8.4, "along c": 3.9}, "hole_density_of_states_mass_mₑ": 9.7, "effective_density_of_valence_states_at_300_K_per_cm3": 7.6e+20, "valence_top_at": "Γ", "distance_to_the_next_valence_band_eV": 0.0}, "structure": {"cell": {"a": 6.356, "c": 4.489}, "sites": [["Cs", "2d", "1/3", "2/3", 0.2768], ["Mn", "1a", 0, 0, 0], ["Ga", "1b", 0, 0, 0.5], ["H", "6i", 0.1276, 0.8724, 0.801]], "relaxed_in": "r²SCAN", "starting_structure": "a calculated one, made by putting other elements into a structure from the Materials Project or the Crystallography Open Database and relaxing it with the learned potential PET-OMat"}, "ground_state": {"method": "r²SCAN", "program": "dft", "energy_above_hull_meV_per_atom": 64, "magnetic_order": "none"}, "notes_on_the_results": {"notes": ["Two bands meet at the valence top, to within 5 meV.", "The gap of these bands, 1.67 eV, is well under HSE06's with spin–orbit coupling, 3.00, but HSE06 can overstate the gaps of such compounds, so either may be the nearer."], "on_the_method": {"known_error": "We have no test on bands as narrow as its holes', whose masses depend strongly on the functional, and whose real carriers often hop as small polarons."}}, "run_times": {"this_property": ["r²SCAN single point with band energies, 3 runs (10 atoms, 60 k-points): from 5 s (bands at 1 k-point) to 10 s (bands at 53 k-points) on 4 vCPUs (Intel Xeon), summing to 23 s.", "r²SCAN single point with band energies, 4 runs (10 atoms, 60 k-points): from 7 s (bands at 284 k-points) to 14 s (bands at 320 k-points) on 16 vCPUs (Intel Xeon), summing to 36 s.", "BoltzTraP2, band interpolation and Boltzmann transport (10 atoms, 4 bands, 569 irreducible k-points): 30 s on 4 vCPUs (Intel Xeon).", "Together these used 13 vCPU-minutes."]}}